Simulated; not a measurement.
{"formula": "CuGaSe2", "space_group": "I-42d", "property": "relaxed structure and ground state", "method": {"name": "r²SCAN", "program": "dft", "in_general": "The crystal is relaxed with density functional theory in a plane-wave PAW code, using r²SCAN, a meta-GGA functional, with spin. DFT starts from a learned potential's guess (PET-MAD or PET-OMat) where that lies near the starting structure, and from the starting structure too where the guess goes far. A few collinear magnetic orders are tried wherever a moment survives, and the relaxation keeps the starting symmetry unless such an order lowers it. All this is at 0 K, for perfectly ordered crystals, without zero-point energy, spin–orbit coupling, a Hubbard U or long-range dispersion forces."}, "values": {"volume_Å3_per_atom": 21.81, "density_g_per_cm3": 5.54, "formation_energy_eV_per_atom": -0.575, "cohesive_energy_eV_per_atom": 3.52, "band_gap_eV": 0.57, "least_direct_gap_eV": 0.57, "magnetic_order": "none"}, "structure": {"cell": {"a": 5.608, "c": 11.097}, "sites": [["Cu", "4a", 0, 0, 0], ["Ga", "4b", 0, 0, 0.5], ["Se", "8d", 0.2464, 0.25, 0.125]], "relaxed_in": "r²SCAN", "starting_structure": "a measured one from the Crystallography Open Database", "before_relaxation": {"space_group": "I-42d", "cell": {"a": 5.619, "c": 11.026}, "sites": [["Cu", "4a", 0, 0, 0], ["Ga", "4b", 0, 0, 0.5], ["Se", "8d", 0.2506, 0.25, 0.125]]}}, "measured": ["Measured at 293 K: a = 5.619 Å and c = 11.026 Å (Souilah et al., Journal of Solid State Chemistry, 2010; COD 1563485). The relaxed volume is 0.2% larger. In the measured cell, the relaxed fractional coordinates put every atom within 0.03 Å of its measured place."], "notes_on_the_results": {"notes": ["Relaxed CuGaSe₂: space group I-42d, 8 atoms in the primitive cell, 21.81 Å³ per atom, 5.54 g/cm³", "Neighbours: Cu has 4 Se at 2.41 Å [CuSe₄ tetrahedron]. Ga has 4 Se at 2.43 Å [GaSe₄ tetrahedron]. Se has 2 Cu at 2.41 Å and 2 Ga at 2.43 Å. The shortest Cu–Cu distance is 3.94 Å, Cu–Ga 3.94 Å and Ga–Ga 3.94 Å.", "Formation energy: −0.575 eV per atom, from fcc Cu (space group Fm-3m), α-Ga (space group Cmce) and trigonal Se (space group P3_121).", "Magnetism: no moments survive from a start with parallel spins.", "Band gap (r²SCAN): 0.57 eV, direct, at Γ."]}, "run_times": {"this_calculation": ["r²SCAN single point, 3 runs (8 atoms): from 13 s (245 k-points) to 31 s (256 k-points) on 4 vCPUs (Intel Xeon), summing to 68 s.", "r²SCAN relaxation (8 atoms, 5×5×5 k-mesh, 4 steps): 29 s on 4 vCPUs (Intel Xeon).", "r²SCAN single point with band energies, 2 runs (8 atoms, 147 k-points): 10 s (bands at 3 k-points) and 72 s (bands at 90 k-points) on 4 vCPUs (Intel Xeon).", "Together these used 12 vCPU-minutes."]}}